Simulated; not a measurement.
{"formula": "VPtGa", "space_group": "Cmmm", "property": "Bader charges", "method": {"name": "r²SCAN, with Bader's analysis of the density", "program": "our DFT code", "known_error": "In our tests on over 100 crystals, our DFT code's and VASP's mean charges of an element differed by 0.01 e in the median, and by about 0.3 e at most, in perchlorates, where our DFT code's match a calculation with all the electrons."}, "notes": ["Sites are numbered by element in the order of the structure's list, and are given only where an element's atoms differ by 0.05 e or more.", "A Bader charge is not an oxidation state: in a salt it's usually smaller, and in an alloy it also counts how the atoms share the space.", "Our own script averages the atoms' charges, and gives any maximum of the density on a bond between two like atoms of a non-metal or metalloid to those atoms.", "Electrons between the atoms, as in an electride, count as an atom's unless the density has a maximum there.", "The values leave out spin–orbit coupling.", "The remaining notes are on the crystal's structure and ground state.", "r²SCAN can give a metal moments that are too large, or that the real one lacks, and can choose the wrong order.", "r²SCAN's large moments on V made several metals' volumes over 5% too large in our tests."], "caution": "The crystal's structure or ground state is in some doubt; see the notes after the results.", "structure": {"cell": {"a": 3.981, "b": 12.558, "c": 3.471}, "sites": [["V", "2a", 0, 0, 0], ["V", "2c", 0.5, 0, 0.5], ["Pt", "4i", 0, 0.3326, 0], ["Ga", "4j", 0, 0.161, 0.5]], "relaxed_in": "r²SCAN", "starting_structure": "a calculated one from the Alexandria database"}, "values": {"mean_charges_e": {"V": 0.86, "Pt": -1.22, "Ga": 0.36}, "charges_of_unlike_sites_e": {"V1": 0.78, "V2": 0.93}, "mean_basin_volumes_Å3": {"V": 10.9, "Pt": 20.0, "Ga": 12.4}}, "ground_state": {"method": "r²SCAN", "program": "our DFT code", "energy_above_hull_meV_per_atom": 60, "magnetic_order": "ferrimagnetic"}, "notes_on_the_results": {"notes": ["The remaining notes are on the crystal's structure and ground state.", "The crystal's relaxation moved far from the starting structure.", "The crystal's relaxation began in space group C2/m with 6 atoms in the primitive cell, and ended within 0.03 Å of the higher symmetry of space group Cmmm.", "The crystal lies 60 meV per atom above another structure of this formula, one built by analogy with a form of MnPtGa, in space group P6_3/mmc."]}, "run_times": {"this_property": ["Our DFT code, r²SCAN single point with Bader charges (6 atoms, 1,080 k-points, spin-polarised): 23 s on 16 vCPUs (AMD EPYC)."]}}